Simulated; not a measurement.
{"formula": "LaSiBO5", "space_group": "P3_1", "property": "Bader charges", "method": {"name": "r²SCAN, with Bader's analysis of the density", "program": "our DFT code", "known_error": "In our tests on over 100 crystals, our DFT code's and VASP's mean charges of an element differed by 0.01 e in the median, and by about 0.3 e at most, in perchlorates, where our DFT code's match a calculation with all the electrons."}, "notes": ["Sites are numbered by element in the order of the structure's list, and are given only where an element's atoms differ by 0.05 e or more.", "A Bader charge is not an oxidation state: in a salt it's usually smaller, and in an alloy it also counts how the atoms share the space.", "Our own script averages the atoms' charges, and gives any maximum of the density on a bond between two like atoms of a non-metal or metalloid to those atoms.", "The remaining notes are on the crystal's structure and ground state.", "The gap in r²SCAN is typically 20 to 30% too narrow, by our tests."], "structure": {"cell": {"a": 6.89, "c": 6.738}, "sites": [["La", "3a", -0.0008, 0.4094, 0], ["Si", "3a", 0.4155, 0.002, 0.1683], ["B", "3a", 0.0122, 0.8989, 0.979], ["O", "3a", 0.0524, 0.0011, 0.7851], ["O", "3a", 0.1348, 0.6068, 0.6611], ["O", "3a", 0.1532, 0.3465, 0.361], ["O", "3a", 0.3324, 0.1414, 0.3136], ["O", "3a", 0.5458, 0.3987, 0.6716]], "relaxed_in": "r²SCAN", "starting_structure": "a calculated one from the Materials Project"}, "values": {"mean_charges_e": {"La": 2.3, "Si": 3.31, "B": 2.44, "O": -1.61}, "charges_of_unlike_sites_e": {"O1": -1.63, "O2": -1.58, "O3": -1.64, "O4": -1.64, "O5": -1.58}, "mean_basin_volumes_Å3": {"La": 17.9, "Si": 2.8, "B": 1.1, "O": 14.1}}, "ground_state": {"method": "r²SCAN", "program": "our DFT code", "energy_above_hull_meV_per_atom": 0, "magnetic_order": "none"}, "run_times": {"this_property": ["Our DFT code, r²SCAN single point with Bader charges (24 atoms, 150 k-points): 20 s on 16 vCPUs (AMD EPYC)."]}}